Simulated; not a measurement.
{"step": "TiBr4* → TiBr3* + Br*", "face": "TiSi(210)", "about": "Part of a network of reactions for the thermal atomic layer deposition of TiSi on itself. The slab was cut from the crystal at rev-vdW-DF2's lattice (a = 6.520, b = 3.632, c = 4.994 Å), and is 8.2 Å thick, with its lowest 56% of atoms held and Si outermost. In rev-vdW-DF2 it had the lowest surface energy of 38 endings of 9 low-index faces that aren't polar, each in its smallest cell, at chemical potentials midway between those of the film's equilibria with its two neighbouring solids. In rev-vdW-DF2's tests of this slab with Cl, CO and an adatom, a finer k-mesh than the energies' moved an energy of adsorption by up to 0.005 eV (0.3%), a wider cell (where the site was the same) by 0.006 eV (0.4%), and more held layers by 0.03 eV (1.6%), where the percentages are of those energies' mean size.", "method": "Plane-wave PAW DFT in our DFT code. rev-vdW-DF2 made the structures and vibrations, from starts that learned potentials proposed, and r²SCAN+rVV10, optB88-vdW and RPBE are single points on those structures. optB88-vdW is close kin to rev-vdW-DF2, so their agreement shows little, and RPBE has no dispersion, so it binds large fragments too weakly. A star marks what is adsorbed. Each fragment is alone in its cell on a clean face, where a film that grows is crowded and rough. Energies are electronic, with no zero-point energy unless they say so. The slab is Ti32Si32, with its lowest 36 atoms held, in a cell of 0.97 nm² by 25 Å, with a dipole correction. Its k-mesh is 2×2 shifted for structures and 3×3 shifted for energies, which are extrapolated from a Gaussian smearing of 0.2 eV. Each energy had a search for lower electronic states. rev-vdW-DF2's also tested for a magnet, and the other methods have spin only where it found one. Wavenumbers are with the slab held still, so by the reduced mass the stretch of a bond to one of its atoms is too low, by up to about half where that atom is much the lighter. Reactants and products are each at their lowest found, and apart, from runs that aren't among those timed here. For a metal complex that any cycle doses, a whole silane, H2, O2, O3 and N2O, that is only among the forms in which it lands from the gas. Free molecules and solids were relaxed in rev-vdW-DF2 too, in cells and meshes of their own, and each method has one cutoff for them and the slab. Atoms count as bonded within 1.22 times the sum of their covalent radii plus 0.1 Å, and hollows of different stacking aren't told apart.", "search": "The learned potential PET-MAD began 18 scans and 40 guesses with the bonds half made, and refined the lowest, which it also tried at 24 other places. Another learned potential climbed from 32 copies of the lowest tops. DFT tried 3 of the lowest paths, and a lower one may exist. Moves between sites and conformers are taken to be faster than the step. One calculator jumped between all these structures, which is the likely cause of any warning on its trajectory's energy.", "known_errors": ["Against 15 barriers of small molecules on Ru, Rh, Ir and NiAl, derived from measurements (three are those of functionals that match molecular beams, one of them RPBE), the mean absolute error was 0.41 eV (46% of the mean size) in rev-vdW-DF2, 0.50 (55%) in r²SCAN+rVV10, 0.35 (39%) in optB88-vdW and 0.16 (18%) in RPBE. On average rev-vdW-DF2 put the 7 from the gas 0.56 eV (77%) too low, the 5 splittings on the surface 0.29 eV (31%) too low and the 3 recombinations 0.28 eV (22%) too high. In rev-vdW-DF2, 29 differences between them of over 0.2 eV (0.87 on average) were 58% off, and 86% had the right sign. So rev-vdW-DF2 missed our pass mark (0.2 eV and 25%, with differences under 50% off and 85% right in sign). RPBE met it. Trends between faces are barely tested. No measured case had a halogen, a precursor or a large ligand, or was on Mo or a silicide.", "In all 26 whole reactions that were checked against tabulated enthalpies (of metal halides, carbonyls and RuO₄), all four methods put the way from the gaseous precursor to the film too far uphill, by a mean 1.6 to 1.9 eV a molecule (47% to 57% of the mean size). Their spread doesn't show this error, and how it's shared among the steps is unknown.", "A random 162 steps were searched again on PET-MAD alone, about three times as hard and from another seed. In rev-vdW-DF2 its top was over 0.1 eV lower (about 14% of a typical barrier) in 24, and that much higher in 11. Only 10 of the lower ones were converged saddles that lead to the products, and those were at most 0.5 eV lower.", "As a test of the program alone, VASP made r²SCAN+rVV10 single points on the same structures for 1099 steps of smaller fragments without spin. Its barriers differed from our DFT code's by a mean 0.004 eV (0.6% of their mean size), and by at most 0.03."], "outcome": "The top is a saddle that was converged on DFT's forces, with a negative curvature along its mode. DFT relaxations from its two sides gave the structures before and after it. Those could stop at 0.05 eV/Å, so either may be a shelf and no true minimum.", "top_above_the_reactants_eV": {"rev-vdW-DF2": 0.13, "r²SCAN+rVV10": 0.05, "optB88-vdW": 0.08, "RPBE": 0.0, "range": "0.13 eV, of values near zero (0.08 eV without RPBE)"}, "top_above_the_free_molecule_eV": {"rev-vdW-DF2": -2.39, "r²SCAN+rVV10": -2.45, "optB88-vdW": -2.41, "RPBE": -0.67, "range": "1.78 eV, 90% of their mean size (0.06 eV without RPBE)", "signs": "agree"}, "reaction_energy_eV": {"rev-vdW-DF2": -0.24, "r²SCAN+rVV10": -0.33, "optB88-vdW": -0.29, "RPBE": -0.53, "range": "0.29 eV, 83% of their mean size (0.09 eV without RPBE)", "signs": "agree"}, "rates": {"about": "By transition-state theory, at kT/h over the highest in free energy of the top and the two sides, with no tunnelling, diffusion or count of equivalent paths. Where two fragments meet, a constant is per site, and is to be multiplied by both coverages. The adsorbate's atoms vibrate harmonically on a rigid slab, with imaginary modes and those under 50 cm⁻¹ raised to that, which understates the entropy of what is loosely bound.", "°C": [200, 300, 400], "forward": {"rev-vdW-DF2_zero_point_change_to_the_top_eV": -0.01, "rev-vdW-DF2_prefactor_over_the_top_at_300_°C_per_s": "3.0e+12", "log10_rate_constant_per_s": {"rev-vdW-DF2": [11.1, 11.4, 11.6], "r²SCAN+rVV10": [12.0, 12.1, 12.2], "optB88-vdW": [11.7, 11.8, 11.9], "RPBE": [12.5, 12.5, 12.5], "range": [1.4, 1.1, 0.9], "range_without_RPBE": [0.9, 0.7, 0.6]}}, "backward": {"rev-vdW-DF2_zero_point_change_to_the_top_eV": 0.0, "rev-vdW-DF2_prefactor_over_the_top_at_300_°C_per_s": "7.8e+11", "log10_rate_constant_per_s": {"rev-vdW-DF2": [8.0, 8.7, 9.1], "r²SCAN+rVV10": [7.8, 8.6, 9.1], "optB88-vdW": [8.0, 8.7, 9.1], "RPBE": [6.3, 7.3, 8.0], "range": [1.7, 1.4, 1.1], "range_without_RPBE": [0.2, 0.1, 0.0]}}, "from_the_gas": {"about": "Of an ideal gas that is trapped at every collision, and then either leaves or takes this step, on 15 sites a nm².", "collisions_per_site_and_s_at_10_Pa": [4200.0, 3800.0, 3500.0], "log10_chance_per_collision": {"rev-vdW-DF2": [0.0, 0.0, 0.0], "r²SCAN+rVV10": [0.0, 0.0, 0.0], "optB88-vdW": [0.0, 0.0, 0.0], "RPBE": [0.0, -0.1, -0.5], "range": [0.0, 0.1, 0.5], "range_without_RPBE": [0.0, 0.0, 0.0]}}}, "in_rev-vdW-DF2": {"apart": {"TiBr4*": "Ti to 2 Si and 3 Ti; Br to 1 Ti (×4)", "TiBr3*": "Ti to 2 Si and 3 Ti; Br to 1 Ti (×3)", "Br*": "Br to 1 Ti"}, "along_the_path": {"before": {"eV_against_the_top_on_the_structures_mesh": -0.03, "parting_Ti1–Br4_Å": 2.75, "bonded": "Ti to 2 Si and 1 Ti; Br to 1 Ti (×4)"}, "top": {"eV_against_the_top_on_the_structures_mesh": 0.0, "parting_Ti1–Br4_Å": 3.24, "bonded": "Ti to 2 Si and 2 Ti; Br to 1 Ti (×4)"}, "after": {"eV_against_the_top_on_the_structures_mesh": -0.27, "parting_Ti1–Br4_Å": 4.74, "bonded": "Ti to 2 Si and 3 Ti; Br to 1 Ti (×4)"}}, "at_the_top": {"bonds_to_the_slab_Å": {"Ti1–Si(s)": [2.48, 2.63], "Ti1–Ti(s)": [3.04, 3.35], "Br2–Ti(s)": [2.63], "Br3–Ti(s)": [2.65], "Br4–Ti(s)": [2.58], "Br5–Ti(s)": [2.78]}, "own_bonds_Å": {"Ti1–Br2": 2.53, "Ti1–Br3": 2.53, "Ti1–Br5": 2.5}, "bader_charge_e": -0.88, "bader_charges_e": {"Ti1": 1.42, "Br2": -0.58, "Br3": -0.59, "Br4": -0.57, "Br5": -0.57}, "work_function_eV": {"clean": 4.59, "with_it": 4.89}, "d_band_centre_of_the_bonded_atoms_when_clean_eV": 1.02, "largest_move_of_a_slab_atom_Å": 0.27, "wavenumbers_cm-1": "45i 31 43 52 72 83 94 111 114 121 139 151 201 264 273", "structure_Å": "Ti1 0.00 0.00 1.64; Br2 0.52 2.38 2.33; Br3 2.09 -1.18 2.42; Br4 -1.51 -2.80 2.22; Br5 -2.42 0.49 2.00; Si(s) 0.75 0.54 -0.82; Ti(s) -1.85 0.52 -0.71; Ti(s) 2.41 -1.41 -0.20; Si(s) -0.17 -1.58 -0.27; Ti(s) 0.18 2.93 -0.22; Ti(s) -2.45 -2.64 -0.18"}}, "run_times": ["a search for a fragment's poses with the learned potential PET-MAD (69 atoms): 682 s on 16 vCPUs (AMD EPYC).", "a search for a step's saddles with the learned potential PET-MAD (69 atoms): 309 s on 16 vCPUs (AMD EPYC).", "rev-vdW-DF2 search for a saddle and its ends in our DFT code, with the learned potential PET-MAD choosing the steps (69 atoms): 1,060 s on 16 vCPUs (Intel Xeon).", "rev-vdW-DF2 relaxation of a slab in our DFT code (64 atoms): 52 s on 16 vCPUs (Intel Xeon).", "rev-vdW-DF2 single point on a slab in our DFT code, with a search for lower electronic states, 3 runs (64 to 69 atoms): 60 to 263 s each on 16 vCPUs (AMD EPYC, Intel Xeon).", "r²SCAN+rVV10 single point on a slab in our DFT code, with a search for lower electronic states, 2 runs (64 to 69 atoms): 85 to 346 s each on 16 vCPUs (AMD EPYC, Intel Xeon).", "optB88-vdW single point on a slab in our DFT code, with a search for lower electronic states, 2 runs (64 to 69 atoms): 32 to 72 s each on 16 vCPUs (AMD EPYC, Intel Xeon).", "RPBE single point on a slab in our DFT code, with a search for lower electronic states, 2 runs (64 to 69 atoms): 20 to 32 s each on 16 vCPUs (AMD EPYC, Intel Xeon).", "searches for saddles and their ends with a learned potential, and not DFT (69 atoms): 12 s on one shared H100.", "rev-vdW-DF2 force constants of an adsorbate by finite differences in our DFT code (69 atoms): 258 s on 16 vCPUs (AMD EPYC)."]}